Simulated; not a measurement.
{"material": "amorphous As₂₆Si₂₃Te₅₁", "family": "infrared chalcogenide glasses", "design": {"base": "Te", "second": "Si", "second_percent": 23, "third": "As", "third_percent": 26, "fourth": null, "fourth_percent": 0}, "nominal_atomic_percent": {"As": 26.0, "Si": 23.0, "Te": 51.0}, "method": "One cell of this glass, which learned potentials quenched from the melt and DFT then relaxed. One cell's values scatter about the glass's. The melts were cooled under a load, which was chosen to bring six trial glasses near their measured densities. So fast a quench leaves more disorder than a real glass has, and the composition may really crystallise or unmix. VASP then calculated the cells in r²SCAN+rVV10 at one k-point, without spin. A cell counts as relaxed if no force is over 0.15 eV/Å. A learned potential proposes how the ions follow a strain or a field, and directions in which it slides are pinned. That can leave one cell's modulus a fifth too high. The moduli are Voigt's averages, an upper bound. Neighbours are counted within 0.4 Å of the sum of their covalent radii but not across four-membered rings, and their means are over the atoms. The mean bond length averages each kind of bond's median. The formation energy is from the elements' crystals and molecules, whose runs had their own cutoff and k-meshes, with no correction. The electrons' responses are plain r²SCAN's. The spectrum is of independent electrons on a finer mesh, with the empty bands raised by HSE06's shift. Tauc's line is fitted where α is 100,000 to 400,000 per cm. The index is at 1550 nm, from that spectrum alone. The index leaves out the defects' absorption, below the Tauc gap or under 0.25 eV in r²SCAN. A nearly gapless cell's index can be a fifth from the others'.", "check_against_measurements": {"summary": "Against measurements on chalcogenide films and glasses, this method's mean error, and its root-mean-square error in a change, were: density 3% low and 4% (32 cases, and 1 with no value); Young's modulus 14% low and 20% (32 cases); index 7% high and 11% (18 cases); dielectric constant κ 4% high and 24% (8 cases, and 2 with no value); Tauc gap 22% low and 29% (27 cases). Over amorphous materials of all sorts, they were 1% high and 2% for 50 bond lengths, and 1% high and 13% for 53 coordination numbers. Between like materials the Tauc gap did no better than predicting no change. There were too few cases to judge dielectric constant κ. No formation energy or thermal conductivity was compared.", "properties": {"density": {"bar": "met", "least_change_taken_as_resolved": "10%"}, "Young's modulus": {"bar": "missed, with an error in a change of 20%, against a bar of 13% and 44% for predicting no change", "least_change_taken_as_resolved": "22%"}, "refractive index": {"bar": "missed, with an error in a change of 11%, against a bar of 3.5% and 22% for predicting no change", "least_change_taken_as_resolved": "13%"}, "mean bond length": {"bar": "missed, with an error in a change of 2.7% among films, against a bar of 2% and 22% for predicting no change", "least_change_taken_as_resolved": "4%"}, "mean coordination number": {"bar": "missed, with an error in a change of 13% (15% among films), against a bar of 10% and 69% for predicting no change", "least_change_taken_as_resolved": "17%"}}, "failed": {"Tauc gap, between like materials": "an error in a change of 29%, against a bar of 9% and 24% for predicting no change"}}, "atoms_in_the_cell": {"As": 26, "Si": 23, "Te": 51}, "density_g_per_cm3": 4.686, "youngs_modulus_gpa": 18.762, "mean_coordination": 2.74, "mean_bond_length_angstrom": 2.536, "formation_energy_ev_per_atom": 0.051, "bulk_modulus_gpa": 13.348, "shear_modulus_gpa": 7.411, "failures": [], "structure_from_the_learned_potential": {"cubic_cell_side_angstrom": 14.77, "positions_angstrom": {"As": [[14.244, 11.974, 12.09], [0.08, 9.69, 7.079], [2.987, 12.49, 2.578], [8.4, 8.663, 2.281], [0.82, 14.704, 0.168], [11.426, 5.136, 10.939], [0.385, 9.371, 9.509], [9.036, 5.638, 11.28], [9.058, 5.322, 7.712], [4.117, 5.082, 2.927], [8.205, 3.943, 9.622], [5.674, 14.071, 0.125], [10.19, 2.553, 13.151], [13.814, 1.1, 11.78], [2.874, 0.189, 2.678], [4.089, 3.709, 9.054], [2.8, 11.77, 13.36], [2.75, 8.732, 8.988], [6.087, 10.844, 12.93], [11.556, 3.174, 1.876], [2.82, 12.086, 7.687], [2.981, 6.717, 4.48], [9.779, 9.04, 8.646], [13.955, 10.017, 13.663], [4.385, 10.384, 14.653], [2.497, 9.854, 6.711]], "Si": [[11.892, 12.961, 8.942], [4.412, 0.261, 5.983], [9.576, 3.389, 0.549], [1.217, 0.078, 4.432], [13.967, 14.022, 13.33], [11.842, 1.73, 14.724], [5.987, 4.869, 9.975], [4.05, 13.816, 13.192], [2.52, 0.796, 13.525], [8.287, 1.135, 13.417], [11.307, 5.039, 8.541], [11.2, 1.911, 3.968], [10.006, 6.952, 2.022], [11.99, 8.062, 1.463], [6.635, 7.24, 3.018], [13.986, 7.285, 9.56], [7.3, 12.543, 14.108], [4.928, 12.2, 1.342], [5.571, 7.471, 11.982], [1.739, 12.552, 0.551], [8.717, 7.015, 9.328], [14.111, 11.953, 6.884], [14.752, 7.267, 2.868]], "Te": [[8.394, 10.74, 10.122], [14.22, 1.302, 3.113], [13.071, 2.656, 5.549], [11.469, 14.203, 3.839], [3.307, 8.223, 12.228], [0.489, 12.396, 4.695], [3.857, 10.982, 9.838], [8.956, 13.612, 12.58], [5.088, 6.688, 1.1], [5.257, 14.047, 10.969], [6.648, 11.667, 3.07], [7.474, 8.648, 13.181], [2.089, 8.626, 2.912], [5.082, 1.048, 3.722], [14.252, 13.806, 8.598], [14.697, 10.967, 1.218], [5.699, 5.004, 12.489], [12.824, 8.645, 3.789], [12.023, 13.999, 0.162], [9.4, 9.808, 4.451], [12.793, 6.741, 7.377], [8.743, 12.223, 1.352], [8.293, 12.665, 8.088], [0.499, 5.287, 4.282], [7.9, 9.021, 6.642], [5.265, 8.477, 4.68], [4.813, 12.559, 6.06], [11.815, 11.607, 11.109], [1.584, 1.11, 11.184], [13.856, 6.616, 0.581], [7.695, 1.773, 1.03], [6.297, 1.72, 11.851], [6.149, 1.218, 7.533], [6.123, 7.4, 9.333], [12.084, 2.7, 8.301], [0.61, 5.377, 10.458], [13.863, 2.868, 13.718], [7.473, 4.933, 3.772], [11.416, 9.895, 14.552], [9.112, 5.804, 14.769], [2.201, 5.342, 8.179], [8.804, 14.145, 4.886], [3.738, 2.715, 14.598], [10.038, 14.685, 8.89], [12.254, 7.594, 11.354], [2.074, 1.087, 6.575], [5.394, 3.788, 6.783], [11.619, 11.558, 6.858], [10.127, 5.668, 4.201], [2.01, 3.898, 1.847], [8.972, 2.114, 5.158]]}}, "structure_relaxed_by_dft": {"cubic_cell_side_angstrom": 14.775, "positions_angstrom": {"As": [[14.3, 11.926, 12.098], [0.075, 9.695, 7.046], [3.042, 12.429, 2.646], [8.407, 8.735, 2.229], [0.838, 14.625, 0.23], [11.261, 5.155, 10.939], [0.257, 9.425, 9.505], [8.858, 5.662, 11.25], [8.912, 5.263, 7.68], [4.279, 5.075, 2.853], [8.086, 3.897, 9.631], [5.757, 14.038, 0.164], [10.172, 2.56, 13.086], [13.912, 0.979, 11.744], [2.877, 0.121, 2.621], [3.958, 3.734, 8.891], [2.889, 11.682, 13.447], [2.687, 8.821, 9.156], [6.131, 10.823, 12.972], [11.624, 3.266, 1.755], [2.811, 12.047, 7.614], [3.127, 6.703, 4.432], [9.739, 9.014, 8.667], [13.989, 9.962, 13.65], [4.506, 10.319, 14.755], [2.519, 9.76, 6.748]], "Si": [[11.924, 12.999, 9.035], [4.43, 0.281, 5.938], [9.6, 3.393, 0.491], [1.197, 0.097, 4.378], [14.038, 13.962, 13.351], [11.859, 1.774, 14.638], [5.851, 4.821, 9.92], [4.107, 13.755, 13.264], [2.568, 0.709, 13.628], [8.316, 1.11, 13.444], [11.166, 5.105, 8.531], [11.22, 2.021, 3.802], [9.964, 6.971, 1.998], [11.993, 8.01, 1.468], [6.645, 7.336, 2.968], [13.859, 7.333, 9.578], [7.38, 12.476, 14.17], [5.026, 12.196, 1.421], [5.48, 7.486, 11.873], [1.787, 12.474, 0.602], [8.598, 6.992, 9.272], [14.109, 11.968, 6.888], [14.758, 7.163, 2.946]], "Te": [[8.338, 10.691, 10.227], [14.304, 1.474, 3.039], [13.023, 2.582, 5.55], [11.701, 14.325, 3.647], [3.247, 8.338, 12.268], [0.36, 12.457, 4.626], [3.793, 11.131, 9.871], [8.933, 13.587, 12.563], [5.123, 6.753, 1.022], [5.21, 14.066, 11.006], [6.769, 11.856, 3.225], [7.487, 8.591, 13.033], [2.113, 8.511, 2.852], [5.053, 1.063, 3.663], [14.301, 13.777, 8.656], [14.716, 10.886, 1.223], [5.428, 5.018, 12.412], [12.837, 8.566, 3.812], [11.985, 14.023, 0.08], [9.496, 9.855, 4.425], [12.614, 6.856, 7.4], [8.862, 12.22, 1.402], [8.263, 12.757, 8.38], [0.594, 5.278, 4.473], [7.98, 9.026, 6.609], [5.234, 8.692, 4.513], [4.911, 12.593, 6.116], [11.854, 11.594, 11.179], [1.706, 0.985, 11.244], [13.852, 6.523, 0.651], [7.862, 1.651, 1.113], [6.272, 1.711, 11.966], [6.151, 1.384, 7.442], [5.981, 7.331, 9.227], [12.053, 2.791, 8.301], [0.509, 5.431, 10.442], [13.922, 2.821, 13.615], [7.388, 4.996, 3.767], [11.451, 9.88, 14.578], [8.954, 5.776, 0.049], [2.179, 5.578, 8.212], [9.241, 14.056, 5.057], [3.844, 2.603, 14.717], [10.086, 14.747, 9.083], [12.131, 7.593, 11.41], [2.074, 1.055, 6.548], [5.32, 3.918, 6.656], [11.594, 11.592, 6.943], [10.083, 5.689, 4.178], [2.135, 3.852, 1.94], [8.943, 2.022, 4.937]]}}, "run_times": ["melt and quench on a learned NEP in LAMMPS, and an anneal on PET-MAD-S 1.6, 6 runs (100 atoms): 979 to 1,030 s each on 4 vCPUs (AMD EPYC).", "r²SCAN+rVV10 relaxation in VASP, 6 runs (100 atoms): 479 to 1,575 s each on 16 vCPUs (AMD EPYC, Intel Xeon).", "r²SCAN response to a field in VASP, 3 runs (100 atoms): 1,341 to 1,469 s each on 16 vCPUs (Intel Xeon).", "r²SCAN+rVV10 force constants in VASP, 3 runs (100 atoms): 758 to 871 s each on 16 vCPUs (AMD EPYC).", "r²SCAN+rVV10 elastic constants in VASP, 6 runs (100 atoms): 931 to 1,428 s each on 16 vCPUs (AMD EPYC).", "HSE06 levels in VASP, 4 runs (100 atoms): 158 to 213 s each on 16 vCPUs (AMD EPYC, Intel Xeon).", "r²SCAN optical spectrum in VASP, 4 runs (100 atoms): 677 to 1,298 s each on 16 vCPUs (AMD EPYC).", "r²SCAN response to a field in VASP, with no result: 10,330 s on 16 vCPUs (AMD EPYC)."]}